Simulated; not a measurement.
{"formula": "InGa3N4", "space_group": "P-43m", "property": "point defect", "of": {"defect": "Fe on Ga's site"}, "method": {"name": "HSE06 supercell at one k-point, with the atoms held where r²SCAN left them after a search in PBEsol, and corrected for its size", "program": "VASP 6.6.1, with our DFT code for the band gap and the permittivities, and pydefect 0.10.1 for the correction", "known_error": "Twelve levels of V to Ni in five semiconductors, none an oxide or halide, lay 0.2 eV too near the valence band on average and up to 0.75."}, "notes": ["VASP then ran HSE06 on four of the defect's structures and on the perfect cell, with the atoms held. Those are the states that were stable in r²SCAN or might become so, with any other spin that lay lowest in PBEsol but that neither of the two could hold, and the hybrid hasn't tested any other charge. The valence-band top is the perfect cell's highest level, moved by r²SCAN's step from its k-point to the true top, and the gap of 2.1 eV is HSE06's by our DFT code.", "Where Fe has a partly filled d or f shell, its levels are less sure, since its structures and spins come from semilocal functionals, and a hybrid too can misplace such a shell.", "Only the nearest neighbours are listed, so longer bonds may be left out.", "The remaining notes are on the crystal's structure and ground state.", "The gap in r²SCAN is typically 20 to 30% too narrow, by our tests."], "caution": "Some of these results are doubtful; see the notes after them.", "values": {"host_band_gap_eV": 2.14, "stable_charges": [1, 0], "transition_levels": [{"charges": "+1/0", "above_valence_band_eV": 0.06, "below_conduction_band_eV": 2.08}]}, "structure": {"cell": {"a": 4.623}, "sites": [["In", "1a", 0, 0, 0], ["Ga", "3c", 0, 0.5, 0.5], ["N", "4e", 0.2645, 0.2645, 0.2645]], "relaxed_in": "r²SCAN", "starting_structure": "a calculated one from the Alexandria database"}, "ground_state": {"method": "r²SCAN", "program": "our DFT code", "energy_above_hull_meV_per_atom": 55, "magnetic_order": "none"}, "notes_on_the_results": {"notes": ["Charges from +3 to −3 were calculated, in a supercell of 72 atoms whose images lie 10.3 Å apart. There, at one mean-value k-point, away from Γ, VASP relaxed 33 defect structures with PBEsol, and then, with r²SCAN, the best at each charge that the defect held. A relaxation stops, often at its first step in the second functional, once it is predicted to gain under 4 meV more in the first or 8 meV in the second, and that gain is counted. One that runs out of steps may have up to 50 meV left. The size correction (after Kumagai and Oba) uses a static permittivity of 11.0.", "As the Fermi level rises through the gap, the defect's charge goes from +1 to 0. (+1/0) lies 0.06 eV above the valence-band top and 2.08 eV below the conduction-band bottom. No negative state was found to be stable in the gap.", "Counting from the valence-band top, the study from r²SCAN's energies, in the same gap, has (+2/+1) at 0.12 eV; (+1/0) at 0.60 eV.", "At a charge of 0, with five unpaired electrons and 86% of the atoms' spin on one Fe, it has 4 N at 1.98 Å, where Ga had 4 N at 1.97 Å. At a charge of +1, with four unpaired electrons and 86% of the atoms' spin on one Fe, it has 4 N at 1.90 to 1.94 Å, where Ga had 4 N at 1.97 Å.", "In r²SCAN another spin lay about as low at a charge of +2. The hybrid may not have been run with that spin, so such a charge may be more stable than it seems here.", "The level (+1/0) lies so near the valence-band top that the charge +1 may not be stable."]}, "run_times": {"this_property": ["Our DFT code, r²SCAN single point (8 atoms, 5×5×5 k-mesh): 5 s on 4 vCPUs (Intel Xeon Platinum 8375C).", "Our DFT code, HSE06 single point (8 atoms, 128 k-points): 11 s on 16 vCPUs (AMD EPYC).", "Our DFT code, r²SCAN single point with band energies (8 atoms, 256 k-points, bands at 4 k-points): 3 s on 4 vCPUs (Intel Xeon 6975P-C).", "Our DFT code, r²SCAN DFPT Γ-point phonons, permittivity and Born charges with their ground state (8 atoms, 256 k-points, further k-points of its own for the field's response): 55 s on 4 vCPUs (Intel Xeon 6975P-C).", "pydefect, finite-size charge corrections, 41 runs: 2 to 3 s each on 4 vCPUs (AMD EPYC), summing to 84 s.", "Its runs, timed or not, include those on the perfect crystal, and the semilocal search for the defect's structures."]}}